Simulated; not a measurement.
{"formula": "Li(O2)4", "space_group": "R-3m", "property": "surface energy and work function", "of": {"face": "(1 1 -2 0)", "terminations": ["half a plane of O, with LiO4 at 1.44 Å beneath it as cut", "half a plane of O, with LiO4 at 1.44 Å beneath it as cut"]}, "method": {"name": "r²SCAN on a slab", "program": "dft"}, "notes": ["The cut leaves half of one plane on each side, and a face that ends in a whole plane can have very different values.", "The cut breaks 5.3 Li–O (2.10 Å) bonds per nm², for the two new faces together.", "The slab's two sides end in the same planes, but their atoms may lie differently, so its energy and stress are their means, and any pair of numbers has one for each.", "The slab is bare and stoichiometric. A learned potential (PET-OMat) chose its cut and starting positions, from which r²SCAN relaxed it, with its middle held.", "The remaining notes are on the crystal's structure and ground state.", "r²SCAN can give a metal moments that are too large, or that the real one lacks, and can choose the wrong order."], "caution": "Some of these results are doubtful; see the notes after them.", "values": {"mean_surface_energy_J_per_m2": null, "work_function_eV": null}, "structure": {"cell": {"a": 5.764, "c": 11.387}, "sites": [["Li", "3a", 0, 0, 0], ["O", "6c", 0, 0, 0.4472], ["O", "18h", 0.1661, 0.8339, 0.7789]], "relaxed_in": "r²SCAN", "starting_structure": "a calculated one from the Alexandria database", "slab": {"atoms": 36, "thickness_A": 11.5, "surface_cell": {"a": 5.05, "b": 7.66, "gamma": 78.5}}}, "ground_state": {"method": "r²SCAN", "program": "dft", "energy_above_hull_meV_per_atom": 56, "magnetic_order": "ferrimagnetic", "kind_of_order_is_decided_in_this_method": false}, "notes_on_the_results": {"notes": ["The slab, or the cell that it's set against, may not have kept the crystal's state of spins and orbitals. So its figures are unreliable, and none is given as a value.", "The remaining notes are on the crystal's structure and ground state.", "The crystal's relaxation began in space group P1 with 9 atoms in the primitive cell, and ended within 0.03 Å of the higher symmetry of space group R-3m.", "The magnetic order is undecided, since the lowest states are too close to rank with confidence.", "The crystal's O₂ or O₃ groups have unpaired electrons, which r²SCAN spreads into a band. The superoxides of K, Rb and Cs are really insulators (Kováčik et al., 2012, arXiv:1206.1423), and this crystal may well be one too."], "on_the_method": {"known_error": "None applies, since it gives no value."}}, "run_times": {"this_property": ["The learned potential PET-OMat, first guess at the structure, which DFT may not use (9 atoms): 15 s on 4 vCPUs (Intel Xeon).", "The learned potential PET-OMat, screening and relaxations of candidate slabs, 3 runs (at most 96 atoms): from 94 s (1 face) to 12 min (12 faces) on 16 vCPUs (AMD EPYC), summing to 19 min.", "r²SCAN relaxation in a fixed cell, 5 runs (spin-polarised, cell with vacuum): from 1.8 min (36 atoms, 40 k-points, 10 steps) to 11 min (36 atoms, 40 k-points, 22 steps) on 16 vCPUs, summing to 39 min.", "r²SCAN single point, 8 runs (spin-polarised): from 58 s (27 atoms, 110 k-points, cell with vacuum) to 12 min (45 atoms, 70 k-points, cell with vacuum) on 16 vCPUs, summing to 24 min.", "Together these used 22 vCPU-hours.", "These runs were for 5 cuts of its faces together."]}}